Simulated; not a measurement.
{"formula": "Gd2Ru2O7", "space_group": "Fd-3m", "property": "magnetic ground state among collinear orders", "method": {"name": "r²SCAN", "program": "dft", "known_error": "On compounds whose moments are Gd's in our tests, it told rightly whether a magnet has a net moment or is an antiferromagnet in 74 of 88, and gave a net moment to 14 of the 68 antiferromagnets."}, "notes": ["The moments are spins alone, and a site's is that within a sphere whose radius is about 0.4 of its atom's shortest bond. That holds only a third to three quarters of a 4d or 5d ion's spin.", "A label such as O2 counts that element's sites, in the structure's order."], "caution": "Some of these results are doubtful; see the notes after them.", "values": {"magnetic_order": "antiferromagnetic", "kind_of_order_is_decided_in_this_method": false, "net_moment_μB_per_formula_unit": 0.0, "site_moments_μB": {"Gd": [6.83, -6.83], "Ru": [1.17, -1.17], "O2": [0.08, -0.08, 0.0]}, "list_of_orders": [{"order": "spins opposed in 2/3 of the Ru–Ru pairs at 3.62 Å, 2/3 at 6.27 Å and 1/3 of the Gd–Ru pairs at 3.62 Å", "energy_meV_per_magnetic_atom": -36}, {"order": "the ground state's order (spins opposed in 2/3 of the Ru–Ru pairs at 3.62 Å, 1/3 at 6.27 Å and 1/3 of the Gd–Ru pairs at 3.62 Å)", "energy_meV_per_magnetic_atom": -36}, {"order": "spins opposed in 2/3 of the Ru–Ru pairs at 3.62 Å, 2/3 at 6.27 Å and half of the Gd–Ru pairs at 3.62 Å", "energy_meV_per_magnetic_atom": -34}, {"order": "parallel spins", "energy_meV_per_magnetic_atom": 0}, {"order": "Gd opposed to Ru (spins opposed in none of the Ru–Ru pairs at 3.62 Å, none at 6.27 Å and all of the Gd–Ru pairs at 3.62 Å)", "energy_meV_per_magnetic_atom": 14.2}]}, "structure": {"origin_choice": 2, "cell": {"a": 10.233}, "sites": [["Gd", "16c", 0, 0, 0], ["Ru", "16d", 0.5, 0.5, 0.5], ["O", "8a", 0.125, 0.125, 0.125], ["O", "48f", 0.416, 0.125, 0.125]], "relaxed_in": "r²SCAN", "starting_structure": "a calculated one from the Materials Project"}, "ground_state": {"method": "r²SCAN", "program": "dft", "energy_above_hull_meV_per_atom": 0}, "notes_on_the_results": {"notes": ["By their coarse meshes of k-points, the list's energies can be several meV off.", "The magnetic order is undecided, since the states that were compared may fill their orbitals differently. The values are for the one that ends lowest. Ru spins are opposed in 2/3 of the Ru–Ru pairs at 3.62 Å. Gd spins are opposed in 2/3 of the Gd–Gd pairs at 3.62 Å.", "This is the lowest state found from 23 collinear starts. The list's distances and energies, per Gd or Ru atom, are from rougher runs with fewer k-points, on the structure relaxed from parallel spins. With the two compared states relaxed and with the full k-points, this state lies 38 meV per Gd or Ru atom below parallel spins. The order that is lowest in the list has no final run to set against this one, so the pattern of the opposed spins is in doubt. The list leaves out further states, from −32 up.", "This order drops a symmetry axis through the Ru ions, whose partly filled d level can then take a filling of its orbitals that parallel spins may have missed. So its difference from parallel spins may not be a coupling of the spins, and the order is in doubt.", "In its magnetic order, a distortion shifts atoms by up to 0.02 Å, which is averaged out in the structure that is given. Before that averaging, Gd has 8 O at 2.22 to 2.50 Å.", "Without a U, the gap in r²SCAN of a compound with moments on an open d shell can be several times too narrow.", "The ground state leaves out spin–orbit coupling, which is strong on Ru, and can change or remove the moments, and with them the order and any gap."]}}